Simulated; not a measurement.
{"formula": "ScGeF7", "space_group": "P2_1/m", "property": "Seebeck coefficient against doping and temperature", "of": {"carriers": "electrons"}, "method": {"name": "Boltzmann equation at a constant relaxation time, on HSE06's bands with spin–orbit coupling, as our own script fitted them to its levels and r²SCAN's", "program": "The DFT code and BoltzTraP2 26.3.1", "known_error": "In our only tests with gaps over 1 eV in r²SCAN, on three oxides and TiCoSb, whose gaps reach 2.2 eV, it fell short of all 14 measured coefficients, typically by a third."}, "notes": ["BoltzTraP2 interpolated the bands from 147 k-points that symmetry leaves distinct, and misses further points near the edges by about 1 meV.", "Each mass is that of one parabolic band with as many electrons and the same conductivity or Seebeck coefficient.", "While one sign of carrier conducts, the coefficient depends on how the relaxation time changes with energy, and not on its length. The second set of values has scattering in proportion to the density of states, which in doped crystals missed measurements by more, nearly always falling short, and sometimes had the wrong sign.", "The highest power factor is sought among the dopings of 10¹⁷ to 10²¹ per cm³ that give the coefficient the carriers' own sign, and leave the Fermi level within 0.5 eV of the gap.", "Doping only moves the Fermi level in the static crystal's bands, which is crude at 10²¹ per cm³. Phonon drag and polarons are left out, and whether the crystal can be so doped or so heated isn't calculated.", "The remaining notes are on the crystal's structure and ground state.", "The gap of a halide in r²SCAN is typically 25 to 35% too narrow, by our tests."], "caution": "Some of these results are doubtful; see the notes after them.", "values": {"net_doping_per_cm3": [1e+18, 1e+19, 1e+20, 1e+21], "seebeck_coefficient_microvolt_per_K": {"300 K": [-627, -429, -233, -58], "600 K": [-691, -492, -295, -105], "900 K": [-733, -535, -337, -148]}, "seebeck_coefficient_with_scattering_by_density_of_states_microvolt_per_K": {"300 K": [-599, -402, -214, -47], "600 K": [-669, -470, -273, -75], "900 K": [-699, -501, -302, -101]}, "seebeck_coefficient_by_axis_microvolt_per_K": {"best conducting": {"300 K": [-631, -433, -236, -59], "600 K": [-695, -497, -299, -110], "900 K": [-738, -540, -342, -152]}, "second": {"300 K": [-630, -431, -234, -56], "600 K": [-687, -489, -291, -96], "900 K": [-723, -524, -326, -132]}, "third": {"300 K": [-554, -356, -162, -42], "600 K": [-660, -462, -271, -177], "900 K": [-813, -616, -426, -294]}}, "conductivity_over_relaxation_time_1e18_per_ohm_m_s": {"300 K": [0.013, 0.13, 1.2, 11], "600 K": [0.011, 0.11, 1.1, 10], "900 K": [0.0099, 0.099, 0.98, 8.6]}, "conductivity_over_relaxation_time_by_axis_1e18_per_ohm_m_s": {"best conducting": {"300 K": [0.02, 0.2, 2.0, 18], "600 K": [0.018, 0.18, 1.8, 17], "900 K": [0.016, 0.16, 1.6, 14]}, "second": {"300 K": [0.017, 0.17, 1.7, 15], "600 K": [0.015, 0.15, 1.5, 13], "900 K": [0.013, 0.13, 1.2, 11]}, "third": {"300 K": [0.0015, 0.014, 0.12, 0.44], "600 K": [0.00082, 0.0082, 0.076, 0.54], "900 K": [0.00078, 0.0078, 0.077, 0.78]}}, "fermi_level_above_the_conduction_band_bottom_eV": {"300 K": [-0.13, -0.07, 0.0, 0.13], "600 K": [-0.3, -0.18, -0.06, 0.11], "900 K": [-0.5, -0.32, -0.14, 0.08]}, "conductivity_mass_in_electron_masses": {"300 K": [2.2, 2.2, 2.3, 2.5], "600 K": [2.5, 2.5, 2.5, 2.8], "900 K": [2.8, 2.8, 2.9, 3.3]}, "seebeck_mass_in_electron_masses": {"300 K": [2.8, 2.8, 2.7, 2.0], "600 K": [2.3, 2.3, 2.3, 1.9], "900 K": [2.1, 2.1, 2.1, 2.0]}, "highest_power_factor_over_relaxation_time_1e10_W_per_m_K2_s": {"300 K": 7.6, "600 K": 14, "900 K": 19}, "doping_at_that_power_factor_per_cm3": {"300 K": 2e+20, "600 K": 4e+20, "900 K": 7e+20}, "seebeck_coefficient_at_that_power_factor_microvolt_per_K": {"300 K": -169, "600 K": -174, "900 K": -174}, "gap_of_these_bands_eV": 7.89}, "structure": {"cell": {"a": 5.544, "b": 5.267, "c": 7.853, "beta": 107.21}, "sites": [["Sc", "2e", 0.125, 0.25, 0.2005], ["Ge", "2e", 0.3429, 0.25, 0.7299], ["F", "2a", 0, 0, 0], ["F", "2e", 0.2697, 0.25, 0.4923], ["F", "2e", 0.4185, 0.25, 0.9614], ["F", "4f", 0.1073, 0.0031, 0.7077], ["F", "4f", 0.4206, 0.5091, 0.266]], "relaxed_in": "r²SCAN", "starting_structure": "a guess, made by putting other elements into another crystal's structure, and relaxing or resizing it with learned potentials"}, "ground_state": {"method": "r²SCAN", "program": "dft", "energy_above_hull_meV_per_atom": 0, "magnetic_order": "none"}, "notes_on_the_results": {"notes": ["The bands are r²SCAN's, corrected by a fit to HSE06's own levels at 38 k-points. Near the edges the fit misses a point that is left out of it by about 7 meV, on average.", "The bands have a gap of 7.89 eV, against a gap of 6.06 eV in r²SCAN with spin–orbit coupling.", "Within 0.3 eV of their bottom, the conduction bands have minima at the zone-boundary point k = (0.5, 0, −0.5) (one valley) and at Γ (one valley, 0.25 eV higher). Here k is in the reciprocal axes of the conventional cell. Valleys with a barrier of under 15 meV between them count as one.", "The values without an axis are for grains of all orientations side by side. In so low a symmetry the axes are the conductivity's principal ones, which are found anew at each doping and temperature. It can conduct under 5% as well along the third as it does at best, so the coefficient there is of little use."]}, "run_times": {"this_property": ["r²SCAN+SOC single point with band energies, 5 runs (18 atoms, 48 k-points): from 14 s (bands at 12 k-points) to 50 s (bands at 56 k-points) on 16 vCPUs (Intel Xeon), summing to 2.8 min.", "Gaussian-process model of a hybrid's correction to the bands, 3 runs: 2 s each on 4 vCPUs (AMD EPYC), summing to 6 s.", "HSE06+SOC single point with band energies, 2 runs (18 atoms, 18 k-points, light settings): 2.4 min (bands at 12 k-points) and 3.5 min (bands at 18 k-points) on 16 vCPUs (Intel Xeon).", "BoltzTraP2, band interpolation and Boltzmann transport (18 atoms, 22 bands, 147 irreducible k-points): 5 s on 4 vCPUs (AMD EPYC).", "BoltzTraP2, band interpolation and search for valleys (18 atoms, 22 bands, 147 irreducible k-points): 2 s on 4 vCPUs (AMD EPYC).", "Together these used 2.3 vCPU-hours."]}}